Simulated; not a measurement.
{"formula": "Al8Si", "space_group": "I4/mmm", "property": "surface energy and work function", "of": {"face": "(1 0 0)", "terminations": ["3 Al, with 3 Al at 1.40 Å beneath it as cut", "Al2Si, with 3 Al at 1.40 Å beneath it as cut"]}, "method": {"name": "r²SCAN on a slab", "program": "dft", "known_error": "In our r²SCAN tests, work functions were 0.2 eV too low on average and up to 0.7 (37 faces of 16 crystals), and five elements' mean surface energies within 21% of measurement; compounds' are untested."}, "notes": ["The surface stress is rough: in our test on one face of a metal, it went from 0.8 to 1.9 N/m with the mesh and the thickness.", "The cut breaks 38.8 Al–Al (2.79 to 2.82 Å) and 14.9 Al–Si (2.79 to 2.80 Å) bonds per nm², for the two new faces together.", "The slab's two sides differ, so its energy and stress are their means, and any pair of numbers is in the order of the terminations.", "The slab is bare and stoichiometric. A learned potential (PET-OMat) chose its cut and starting positions, from which r²SCAN relaxed it, with its middle held. A reconstruction may have been missed, and no other thickness was tried."], "caution": "Some of these results are doubtful; see the notes after them.", "structure": {"cell": {"a": 8.403, "c": 3.987}, "sites": [["Al", "8h", 0.3341, 0.3341, 0], ["Al", "8i", 0.3322, 0, 0], ["Si", "2a", 0, 0, 0]], "relaxed_in": "r²SCAN", "starting_structure": "a calculated one from the Alexandria database", "slab": {"atoms": 27, "thickness_A": 12.6, "surface_cell": {"a": 3.99, "b": 8.4, "gamma": 90.0}}}, "values": {"mean_surface_energy_J_per_m2": 0.99, "work_function_eV": [4.08, 4.18], "mean_tensile_surface_stress_averaged_over_directions_N_per_m": 0.8, "outer_atoms_move_out_from_slab_middle_A": [{"Al": -0.09}, {"Al": -0.1, "Si": -0.25}]}, "ground_state": {"method": "r²SCAN", "program": "dft", "energy_above_hull_meV_per_atom": 64, "magnetic_order": "none"}, "notes_on_the_results": {"notes": ["The final run, on a finer mesh than the relaxation's, leaves forces of up to 0.09 eV/Å, so the moves are rough.", "Another cut of this face gives 1.04 J/m²."]}, "run_times": {"this_property": ["The learned potential PET-OMat, first guess at the structure, which DFT may not use (9 atoms): 7 s on 4 vCPUs (AMD EPYC).", "The learned potential PET-OMat, screening and relaxations of candidate slabs, 3 runs (at most 112 atoms): from 53 s (1 face) to 3.9 min (13 faces) on 16 vCPUs (AMD EPYC), summing to 6.2 min.", "r²SCAN relaxation in a fixed cell, 5 runs (cell with vacuum): from 16 s (45 atoms, 25 k-points, 4 steps) to 34 s (54 atoms, 25 k-points, 5 steps) on 16 vCPUs (AMD EPYC), summing to 1.9 min.", "r²SCAN single point, 6 runs: from 16 s (27 atoms, 98 k-points, cell with vacuum) to 33 s (54 atoms, 49 k-points, cell with vacuum) on 16 vCPUs (AMD EPYC), summing to 2.3 min.", "r²SCAN single point, 3 runs (9 atoms): from 22 s (1,421 k-points) to 38 s (1,568 k-points) on 4 vCPUs (AMD EPYC), summing to 94 s.", "Together these used 2.9 vCPU-hours.", "These runs were for 5 cuts of its faces together."]}}